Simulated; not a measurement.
{"formula": "FeGaIrO6", "space_group": "P-31c", "property": "relaxed structure and formation energy", "method": {"name": "r²SCAN+U (U = 2.5 eV on Fe)", "program": "dft", "known_error": "On oxides and halides with a U in our tests, it missed measured formation enthalpies by 0.03 eV per atom and volumes by 1% on average. Its competing phases and elements may have used any of our builds. Put on one zero, their energies agreed within 0.13 meV per atom in nine of ten, but about one magnetic run in fifty ended in another state."}, "notes": ["A learned potential took the relaxation's first steps, and DFT finished it. No distortion of lower symmetry was looked for, except any that an order of spins or orbitals brings, so the crystal may be unstable against one.", "The values with spin–orbit coupling rest on a further run, with no atom moved and the spins started along c. All the others leave it out.", "The hull is built from a list of measured and predicted phases of these elements, in the same method. Most of those were relaxed by a learned potential and then loosely by DFT, which in a few left the potential's cell as it was.", "The energies of the metals with a U, and of O₂, F₂ and Cl₂, each have a shift that is fitted to measured formation enthalpies.", "The formation energy is relative to Fe's fitted energy, α-Ga, fcc Ir and O₂'s fitted energy.", "Our list of phases has no other structure of this formula, so none was compared.", "A non-collinear magnetic order, of which none was calculated, may be lower.", "Its gap is called direct or indirect in the zone of the magnetic cell, which is twice as large as the crystal's primitive cell and folds its bands.", "Its band edges weren't searched for again with spin–orbit coupling, so its gap with that may be too wide. Its two gaps alone don't show whether spin–orbit coupling has inverted the bands.", "With spin–orbit coupling a gap in r²SCAN+U is usually too narrow, unless the bands are inverted, so it needn't be nearer the real one than the gap without.", "The magnetic orders were compared without spin–orbit coupling, which is strong on Ir, and can change which is lowest.", "r²SCAN+U can choose the wrong magnetic order, or give one to a crystal that really has none."], "caution": "Some of these results are doubtful; see the notes after them.", "structure": {"cell": {"a": 4.989, "c": 8.651}, "sites": [["Fe", "2b", 0, 0, 0], ["Ga", "2c", "1/3", "2/3", 0.25], ["Ir", "2d", "2/3", "1/3", 0.25], ["O", "12i", 0.0059, 0.3459, 0.6292]], "relaxed_in": "r²SCAN+U (U = 2.5 eV on Fe)", "before_relaxation": {"source": "a calculated one from the Alexandria database", "space_group": "P-31c", "cell": {"a": 5.061, "c": 8.701}, "sites": [["Fe", "2b", 0, 0, 0], ["Ga", "2c", "1/3", "2/3", 0.25], ["Ir", "2d", "2/3", "1/3", 0.25], ["O", "12i", 0.0063, 0.3462, 0.6285]]}}, "values": {"formation_energy_eV_per_atom": -1.351, "energy_above_hull_meV_per_atom": 88, "band_gap_eV": 0.27, "gap_is_direct": true, "least_direct_gap_eV": 0.27, "density_g_per_cm3": 7.37, "volume_Å3_per_atom": 10.36, "magnetic_order": "antiferromagnetic", "kind_of_order_is_decided_in_this_method": true, "net_moment_μB_per_formula_unit": 0.0, "formation_energy_with_spin_orbit_eV_per_atom": -1.361, "band_gap_with_spin_orbit_eV": 0.17, "dimensions_of_bonding": 3, "is_polar": false, "nearest_neighbours_Å": {"Ir–O": 1.93, "Ga–O": 1.96, "Fe–O": 2.04}, "neighbours": {"Fe": "6 O at 2.04 Å [FeO₆ octahedron]", "Ga": "6 O at 1.96 Å [GaO₆ octahedron, angles 83 to 94°]", "Ir": "6 O at 1.93 Å [IrO₆ octahedron, angles 85 to 93°]", "O": "1 Ir at 1.93 Å, 1 Ga at 1.96 Å and 1 Fe at 2.04 Å"}, "shortest_distances_of_other_pairs_Å": {"Ga–Ir": 2.88, "Fe–Ga": 3.6, "Fe–Ir": 3.6}, "lowest_mixture_of_other_formulas": [{"formula": "GaIrO4", "space_group": "P2_1/c", "share_of_atoms": 0.667, "formation_energy_eV_per_atom": -1.449, "structure_is_from": "OQMD"}, {"formula": "Fe2O3", "space_group": "R-3c", "share_of_atoms": 0.278, "formation_energy_eV_per_atom": -1.703, "structure_is_from": "the Materials Project"}, {"formula": "O2", "share_of_atoms": 0.056}], "energy_above_that_mixture_meV_per_atom": 88}, "notes_on_the_results": {"notes": ["Through its 6 O, Fe shares corners with 6 Ga and 6 Ir. Through its 6 O, Ga shares edges with 3 Ir, and corners with 6 Fe. Through its 6 O, Ir shares edges with 3 Ga, and corners with 6 Fe.", "In its magnetic order, a distortion strains the crystal by up to 0.3% and shifts atoms by up to 0.02 Å, which is averaged out in the structure that is given.", "Occupations of the d shells' natural orbitals, out of 1 for each spin, with U = 2.5 eV on Fe: Fe, majority 1.00, 0.99 × 3, 0.98 and minority 0.24 × 2, 0.12, 0.09, 0.07.", "The electrons with a U may settle in several states, and this is the lowest that a search found in this cell.", "The crystal has moments on Ir, which has no U, and in our tests on such compounds so narrow a gap in r²SCAN+U was typically a seventh of HSE06's."]}, "run_times": {"relaxation_and_ground_state": ["The learned potential PET-OMat, first guess at the structure, which DFT may not use (18 atoms): 8 s on 4 vCPUs (AMD EPYC).", "r²SCAN+U single point, 6 runs: from 13 s (18 atoms, 75 k-points, spin-polarised) to 22 s (36 atoms, 16 k-points, spin-polarised, light settings) on 4 vCPUs (AMD EPYC), summing to 1.8 min.", "r²SCAN+U single point, 12 runs (spin-polarised): from 8 s (18 atoms, 196 k-points, light settings) to 39 s (36 atoms, 96 k-points, light settings) on 16 vCPUs (AMD EPYC), summing to 3.7 min.", "r²SCAN+U search for the lowest filling of the orbitals, 2 runs (spin-polarised, light settings): 16 s (36 atoms, 12 k-points) and 49 s (18 atoms, 18 k-points) on 4 vCPUs (AMD EPYC).", "r²SCAN+U single point (18 atoms, 75 k-points, spin-polarised): 33 s on 4 vCPUs (AMD EPYC).", "r²SCAN+U relaxation, 2 runs (spin-polarised, 6 steps): 25 s (18 atoms, 320 k-points) and 47 s (36 atoms, 54 k-points) on 16 vCPUs (AMD EPYC).", "r²SCAN+U single point with band energies, 3 runs (36 atoms, spin-polarised): from 13 s (45 k-points, bands at 10 k-points) to 62 s (108 k-points, bands at 129 k-points) on 16 vCPUs (AMD EPYC), summing to 1.8 min.", "r²SCAN+U+SOC single point with band energies (36 atoms, 45 k-points, bands at 10 k-points): 6.7 min on 16 vCPUs (AMD EPYC).", "Together these used 3.8 vCPU-hours."]}}